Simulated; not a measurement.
{"formula": "LiLa2ReO6", "space_group": "P2_1/c", "property": "dielectric response", "method": {"name": "r²SCAN finite displacements for the vibrations and the Born charges, by forces and Berry phases, and HSE06 perturbation theory for the electronic permittivity, at 0 K, in its magnetic order and averaged over that order's domains", "program": "dft", "known_error": "In our tests of this method on magnetic insulators in which HSE06 gave a value, most of them with a U, the electronic permittivity was typically 5% from the measured one (12 crystals, whose mean errors reached 10%), and the static one typically 7% (15, many measured at room temperature, whose mean errors reached 21%), but no tested crystal had a moment on a 4d or 5d metal."}, "notes": ["Perturbation theory here doesn't take r²SCAN with spin, so the electronic permittivity is HSE06's, on the same structure.", "The indices and the reflectance, at normal incidence, hold well below the gap and above the vibrations, and the polarisability is by Clausius and Mossotti's relation. A single permittivity is a mean over directions, and the single index and the reflectance follow from the mean electronic permittivity. The principal indices are listed lowest first, and the birefringence is their spread.", "Tensors have x along a and y in the plane of a and b, and a Born tensor is that of the atom at its site's listed position, with a row for each direction of the field. An element's sites are numbered in the structure's order.", "The listed frequencies are harmonic, at Γ and transverse, with each degenerate set given once. Stability away from Γ wasn't calculated.", "The values leave out spin–orbit coupling.", "The remaining notes are on the crystal's structure and ground state.", "The magnetic orders were compared without spin–orbit coupling, which is strong on Re, and can change which is lowest.", "r²SCAN can choose the wrong magnetic order, or give one to a crystal that really has none."], "caution": "Some of these results are doubtful; see the notes after them.", "values": {"static_permittivity": 24.5, "electronic_permittivity": 4.73, "ionic_permittivity": 19.8, "refractive_index": 2.17, "principal_refractive_indices": [2.15, 2.181, 2.191], "birefringence": 0.04, "reflectance_below_the_gap": 0.137, "electronic_polarisability_Å3_per_formula_unit": 16.5, "static_permittivity_tensor": [[23.5, 0, -1.1], [0, 25.8, 0], [-1.1, 0, 24.4]], "electronic_permittivity_tensor": [[4.66, 0, 0.07], [0, 4.76, 0], [0.07, 0, 4.76]], "born_charges_e": [{"site": "Li", "mean": 1.41, "tensor": [[1.35, 0.08, -0.12], [-0.09, 1.43, 0.04], [0.1, 0.02, 1.45]]}, {"site": "La", "mean": 4.32, "tensor": [[4.36, 0.19, 0.34], [0.34, 4.35, 0.26], [-0.14, 0.55, 4.24]]}, {"site": "Re", "mean": 5.1, "tensor": [[4.72, 0.71, -0.72], [1.32, 5.03, 0.3], [0.37, 0.49, 5.54]]}, {"site": "O1", "mean": -2.46, "tensor": [[-2.93, 0.25, -0.21], [0.16, -2.21, 0.18], [-0.43, 0.15, -2.25]]}, {"site": "O2", "mean": -2.59, "tensor": [[-2.12, -0.64, -0.36], [-0.55, -3.31, -0.64], [-0.26, -0.63, -2.32]]}, {"site": "O3", "mean": -2.52, "tensor": [[-2.34, 0.13, 0.66], [0.07, -2.06, 0.09], [0.6, 0.27, -3.17]]}], "infrared_active_frequencies_cm-1": [66, 89, 95, 133, 135, 139, 148, 160, 166, 235, 241, 265, 280, 287, 300, 307, 309, 318, 319, 330, 332, 348, 359, 375, 384, 425, 440, 525, 529, 557, 565, 575, 616], "permittivity_that_each_adds": [0.02, 0.07, 0.2, 1.52, 3.18, 1.85, 1.5, 1.45, 0.55, 0.43, 0.48, 1.15, 0.17, 0.49, 1.5, 0.2, 0.52, 0.55, 0.61, 0.07, 0.79, 1.1, 0.09, 0.05, 0.31, 0.09, 0.02, 0.11, 0.14, 0.12, 0.18, 0.31, 0.02], "other_optical_frequencies_cm-1": [88, 93, 125, 138, 139, 161, 177, 192, 201, 237, 275, 279, 302, 344, 359, 407, 421, 432, 538, 551, 559, 633, 669, 726], "highest_polar_longitudinal_frequency_cm-1": 691}, "structure": {"cell": {"a": 5.603, "b": 5.715, "c": 9.555, "beta": 125.19}, "sites": [["Li", "2a", 0, 0, 0], ["La", "4e", 0.2337, 0.0508, 0.747], ["Re", "2d", 0.5, 0, 0.5], ["O", "4e", 0.1653, 0.1995, 0.4541], ["O", "4e", 0.2637, 0.7224, 0.4551], ["O", "4e", 0.3449, 0.0192, 0.259]], "relaxed_in": "r²SCAN", "starting_structure": "a calculated one from the Materials Project"}, "ground_state": {"method": "r²SCAN", "program": "dft", "energy_above_hull_meV_per_atom": 35, "magnetic_order": "antiferromagnetic"}, "notes_on_the_results": {"notes": ["Of the 19.8 that the ions add to the mean permittivity, 3.18 comes from the vibration at 135 cm⁻¹ (kinetic energy 49% La, 38% Re and 13% O) and 1.85 from that at 139 cm⁻¹ (43% Re, 42% La and 15% O). The lowest vibration that adds 0.1 or more is at 95 cm⁻¹ (48% La and 45% Re), and adds 0.20. The polar vibrations' mean frequency, weighted by what each adds and taken over inverse squares, is 178 cm⁻¹.", "The lowest optical vibration's kinetic energy is 64% La and 26% Re, and the highest one's 100% O.", "Where the gap without exact exchange is narrow or closed, as it is here, HSE06's electronic permittivity can be far off.", "The structure's symmetry forbids piezoelectricity.", "For comparison, the crystal was relaxed again and calculated wholly in PBEsol, with a U of 2.5 eV on Re. Its volume there is 1.5% smaller. Its gap on the k-mesh is then 0.68 eV. That gives a mean electronic permittivity of 6.04 and a static one of 25.1, with the lowest vibration at 66 cm⁻¹. That relaxation, and any run in PBEsol with phonons or Berry phases, count in this record's times, but not in its values.", "The remaining notes are on the crystal's structure and ground state.", "Without a U, the gap in r²SCAN of a compound with moments on an open d shell can be several times too narrow."]}, "run_times": {"this_property": ["r²SCAN finite-difference Γ-point phonons with their ground state (40 atoms, 90 k-points, spin-polarised): 2.2 h on 16 vCPUs (Intel Xeon).", "r²SCAN single point with Berry-phase polarisation, 61 runs (40 atoms, 5×5×5 k-mesh, spin-polarised): 2.1 to 8.8 min each on 16 vCPUs, summing to 4.6 h.", "HSE06 single point (40 atoms, 16 k-points, spin-polarised): 3.6 min on 16 vCPUs (Intel Xeon).", "HSE06 DFPT permittivity and Born charges with their ground state (40 atoms, 16 k-points, further k-points of its own for the field's response, spin-polarised): 29 min on 32 vCPUs (Intel Xeon).", "PBEsol+U single point, 4 runs (40 atoms, spin-polarised): from 13 s (16 k-points) to 52 s (96 k-points) on 16 vCPUs (AMD EPYC), summing to 2.3 min.", "PBEsol+U search for the lowest filling of the orbitals (40 atoms, 8 k-points, spin-polarised, light settings): 6.7 min on 4 vCPUs (AMD EPYC).", "PBEsol+U relaxation (40 atoms, 36 k-points, spin-polarised, 8 steps): 51 s on 16 vCPUs (AMD EPYC).", "PBEsol+U single point with band energies, 2 runs (40 atoms, 90 k-points, spin-polarised): 75 s (bands at 36 k-points) and 2.2 min (bands at 176 k-points) on 16 vCPUs (AMD EPYC).", "PBEsol+U DFPT Γ-point phonons, permittivity and Born charges with their ground state (40 atoms, 90 k-points, further k-points of its own for the field's response, spin-polarised): 65 min on 16 vCPUs (Intel Xeon).", "Together these used 145 vCPU-hours."]}}